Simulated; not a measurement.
{"formula": "HfNi12Al3", "space_group": "P4/mmm", "property": "plasma frequency and Fermi velocity", "method": {"name": "r²SCAN", "program": "The DFT code and BoltzTraP2 26.3.1", "known_error": "In our tests on 28 metals, its plasma frequencies missed the measured ones by 13% in the median and were mostly too high, most of all in the magnets Fe and FeSn, at 1.7 and 2.6 times the measured."}, "notes": ["BoltzTraP2 interpolated the bands from 300 irreducible k-points. The sums over the Fermi surface are at 300 K, without spin–orbit coupling. The plasma frequency is Drude's, unscreened. All electrons are taken to have one mean free path λ, which isn't calculated. Correlations that make electrons heavier are left out.", "These are the figures of the magnetic order that is given, and can change much with that order.", "The remaining notes are on the crystal's structure and ground state.", "r²SCAN can give a metal moments that are too large, or that the real one lacks, and can choose the wrong order."], "caution": "The crystal's structure or ground state is in some doubt; see the notes after the results.", "values": {"plasma_frequency_eV": 2.85, "rms_fermi_velocity_1e5_m_per_s": 2.52, "resistivity_times_mean_free_path_1e-16_ohm_m2": 19.7, "lowest_plasma_frequency_eV": 2.15, "highest_plasma_frequency_eV": 3.14, "resistivity_times_mean_free_path_along_best_axis_1e-16_ohm_m2": 16.2, "resistivity_times_mean_free_path_along_worst_axis_1e-16_ohm_m2": 34.8, "spin_polarisation_of_current_percent": 12}, "structure": {"cell": {"a": 3.589, "c": 14.118}, "sites": [["Hf", "1a", 0, 0, 0], ["Ni", "1c", 0.5, 0.5, 0], ["Ni", "1d", 0.5, 0.5, 0.5], ["Ni", "2h", 0.5, 0.5, 0.2559], ["Ni", "4i", 0, 0.5, 0.1347], ["Ni", "4i", 0, 0.5, 0.3776], ["Al", "1b", 0, 0, 0.5], ["Al", "2g", 0, 0, 0.2565]], "relaxed_in": "r²SCAN", "starting_structure": "a calculated one from the Materials Project"}, "ground_state": {"method": "r²SCAN", "program": "dft", "energy_above_hull_meV_per_atom": 7, "magnetic_order": "ferromagnetic", "kind_of_order_is_decided_in_this_method": false}, "notes_on_the_results": {"notes": ["The plasma frequency is 3.14 eV in the ab plane and 2.15 along c, with a root mean square of 2.85.", "The resistivity times λ is 16.2 × 10⁻¹⁶ Ω m² in the ab plane and 34.8 along c, with a harmonic mean of 19.7.", "The mean plasma frequency is 2.13 eV for the majority spin and 1.89 eV for the minority spin, which add in squares. In these sums the two spins have 0.08 and 0.48 states per eV and atom, with root-mean-square velocities of 4.99 and 1.81 × 10⁵ m/s. With one relaxation time, the current's spin polarisation is 12%, in favour of the majority spin.", "The remaining notes are on the crystal's structure and ground state.", "The magnetic order is undecided, since the lowest states are too close to rank with confidence."]}, "run_times": {"this_property": ["r²SCAN single point with band energies, 7 runs (16 atoms, 1,352 k-points, spin-polarised): from 33 s (bands at 56 k-points) to 66 s (bands at 300 k-points) on 16 vCPUs (AMD EPYC), summing to 5.9 min.", "BoltzTraP2, band interpolation and Boltzmann transport, 3 runs (16 atoms, 28 bands): from 5 s (56 irreducible k-points) to 9 s (128 irreducible k-points) on 4 vCPUs (AMD EPYC), summing to 20 s.", "Together these used 95 vCPU-minutes."]}}